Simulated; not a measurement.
{"formula": "La2MgIr3As4", "space_group": "P-4m2", "property": "orbital make-up of the electronic states", "method": {"name": "r²SCAN, with Löwdin's projections of the states", "program": "our DFT code", "known_error": "In our tests on 61 crystals, our DFT code and VASP agreed within 0.05 eV on a centre and 1 point on a share nine times in ten, but another choice of orbitals often changes a share by 10 to 60% of itself, and typically moves a centre by 0.1 eV, or by 0.3 for an early metal's d and 0.7 for a metal's p."}, "notes": ["Our DFT code projects the states on free atoms' orbitals, made orthogonal by Löwdin's method, and our own script averages over energy, so counts and shares are approximate.", "A shell's centre is the mean energy of the middle 80% of its filled states, over all its element's atoms, and its marks are the means around their 10% and 90% points. Its count includes its share of the bonds, so a formally empty shell has one too.", "Energies are from the Fermi level, and states are counted down to −12 eV, or −17 for La 5d, As 4s and As 4p. A shell may have gaps between its marks, so its centre is a mean and needn't be a level. Weight in a distant band can pull a mark far out, and the centre too.", "Densities of states are of both spins, and are converged to about 5%, except beside narrow peaks and in dips. Those at the Fermi level are averaged over about 0.1 eV, so beside a steep edge they take in its tail.", "The rest of the states lies in shells that aren't named, such as most elements' outer s, or in no orbital, as between the atoms. Most metals' empty p shells aren't projected on, so their neighbours' counts and shares take in part of that weight.", "The d shell of La is wide enough to take in part of the neighbours' states, so its weight in the filled states and at the Fermi level can be too high.", "The f shell of La is empty in the free atom, so its count is mixed in from other states, and its weight in the filled states and at the Fermi level depends much on the projection.", "These states are calculated without spin–orbit coupling, which would split Ir 5d."], "values": {"filled_shells": {"La 5d": {"electrons_per_atom": 2.2, "centre_eV": -2.88, "lower_mark_eV": null, "upper_mark_eV": -0.5}, "La 4f": {"electrons_per_atom": 0.2, "centre_eV": -1.78, "lower_mark_eV": -5.1, "upper_mark_eV": -0.3}, "Ir 5d": {"electrons_per_atom": 8.0, "centre_eV": -2.95, "lower_mark_eV": -5.5, "upper_mark_eV": -1.0}, "As 4s": {"electrons_per_atom": 1.6, "centre_eV": -11.95, "lower_mark_eV": -13.2, "upper_mark_eV": -7.1}, "As 4p": {"electrons_per_atom": 3.6, "centre_eV": -4.32, "lower_mark_eV": -6.6, "upper_mark_eV": -1.2}}, "states_at_the_fermi_level_per_eV_per_atom": 0.34, "mean_states_per_eV_per_atom_in_ranges_from_the_fermi_level": {"−1.5 to 0 eV": 0.59, "−0.3 to 0 eV": 0.39, "0 to 0.3 eV": 0.32, "0 to 1.5 eV": 0.3}, "shares_at_the_fermi_level_percent": {"Ir 5d": 38, "As 4p": 24, "La 5d": 19, "As 4s": 5, "La 4f": 5, "the rest": 9}, "states_at_the_fermi_level_per_eV_per_atom_of_its_element": {"La 5d": 0.32, "La 4f": 0.085, "Ir 5d": 0.43, "As 4s": 0.043, "As 4p": 0.21}}, "structure": {"cell": {"a": 4.362, "c": 10.215}, "sites": [["La", "2g", 0, 0.5, 0.2619], ["Mg", "1a", 0, 0, 0], ["Ir", "1b", 0.5, 0.5, 0], ["Ir", "2g", 0, 0.5, 0.6114], ["As", "1c", 0.5, 0.5, 0.5], ["As", "1d", 0, 0, 0.5], ["As", "2g", 0, 0.5, 0.8562]], "relaxed_in": "r²SCAN", "starting_structure": "a calculated one from the Alexandria database"}, "ground_state": {"method": "r²SCAN", "program": "our DFT code", "energy_above_hull_meV_per_atom": 76, "magnetic_order": "none"}, "notes_on_the_results": {"notes": ["Part of La 5d lies far down, among the s bands, which pull its lower mark down to −9.0 eV, so that isn't given as a value.", "Within 1.5 eV of the Fermi level the density of states, per eV and atom and averaged over about 0.1 eV, is highest (0.84) at the lower end of that range. Within 1.5 eV of the Fermi level it is lowest (0.24) at +0.60 eV."]}, "run_times": {"this_property": ["Our DFT code, r²SCAN single point with density of states (10 atoms, 256 k-points, 1,575-point k-mesh for the density of states): 25 s on 16 vCPUs (AMD EPYC)."]}}